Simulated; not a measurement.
{"formula": "Cs2SiTe2S", "space_group": "C2/m", "property": "refractive index and optical absorption", "method": {"name": "r²SCAN+rVV10 by independent particles, moved to HSE06's gap, without excitons, local fields, phonons or spin–orbit coupling", "program": "dft", "known_error": "In our tests on 54 crystals with direct gaps over 1.2 eV, it missed the refractive index measured below the gap by 3% on average, while Abbe numbers were about a quarter too high, and absorption near the edge was often only half the measured."}, "notes": ["If p, d or f levels of Te form a band edge, spin–orbit coupling mixes them, which can brighten a weak or forbidden transition, though not one that parity forbids.", "The onsets share the error of HSE06's gap. In our tests on 150 semiconductors to which it gave 1 to 4 eV, HSE06 missed the measured gap by 0.3 eV on average, and was up to about 1 eV too narrow in ionic ones.", "Coordinates of k are in the reciprocal axes of the conventional cell.", "The remaining notes are on the crystal's structure and ground state.", "The gap in r²SCAN+rVV10 is typically 20 to 30% too narrow, by our tests.", "With spin–orbit coupling a gap in r²SCAN+rVV10 is usually too narrow, so it needn't be nearer the real one than the gap without."], "caution": "Some of these results are doubtful; see the notes after them.", "structure": {"cell": {"a": 14.956, "b": 7.602, "c": 10.806, "beta": 127.55}, "sites": [["Cs", "4i", 0.0794, 0, 0.3371], ["Cs", "4i", 0.2755, 0, 0.1712], ["Si", "4i", 0.397, 0, 0.8333], ["Te", "4i", 0.2069, 0, 0.7638], ["Te", "4i", 0.4046, 0, 0.6128], ["S", "4g", 0, 0.2864, 0]], "relaxed_in": "r²SCAN+rVV10", "starting_structure": "a calculated one from the Open Quantum Materials Database"}, "values": {"refractive_index_at_long_wavelengths": 2.08, "electronic_permittivity": 4.34, "refractive_index_at_589_nm": 2.2, "refractive_index_at_589_nm_by_polarisation": {"along b": 2.03, "at 57° from c": 2.21, "at 19° from a": 2.35}, "birefringence_at_long_wavelengths": 0.234, "birefringence_at_589_nm": 0.321, "abbe_number": 12, "onset_of_direct_absorption_at_1_per_μm_eV": 3.16, "onset_above_band_gap_eV": 0.31, "onset_of_direct_absorption_at_10_per_μm_eV": 3.48, "direct_absorption_at_589_nm_per_μm": 0, "efficiency_of_an_ideal_solar_cell_0.5_μm_thick_by_direct_absorption_percent": 3.0}, "ground_state": {"method": "r²SCAN+rVV10", "program": "dft", "energy_above_hull_meV_per_atom": 0, "magnetic_order": "none"}, "notes_on_the_results": {"notes": ["Every transition is moved up by 0.52 eV, which makes the least direct gap 2.84 eV, as in HSE06. That is also its band gap.", "The transition across r²SCAN+rVV10's least direct gap, at the zone-boundary point k = (1, 0, −0.5), is forbidden or nearly so: its Kane energy 2|p|²/m is under 0.01 eV. The first transition at that point whose mean Kane energy is 1 eV or more lies 0.44 eV higher.", "Direct absorption that is under 1 per μm, but can still matter in a thick piece, begins at the least direct gap of 2.84 eV.", "The polarisations' onsets lie close together: their spread, from where one reaches 1 per μm to where all do, is 0.02 eV.", "Up to 10 eV, the mean ε₂, smoothed by 0.1 eV, has a peak of 8.0 at 7.1 eV.", "Sunlight (AM1.5G) offers 2.8 mA/cm² above the band gap of 2.84 eV, of which a film 500 nm thick on a mirror, with no reflection at its front, absorbs 1.3. With only the radiative loss of a perfect absorber with that gap, a film's efficiency would be 3.0%.", "Spin–orbit coupling, which is left out, narrows the least direct gap by 0.13 eV, and may move the onsets by as much. The Abbe number would be lower, with the edge so near to blue light."]}, "run_times": {"this_property": ["HSE06 single point with band energies (12 atoms, 3×3×3 k-mesh, bands at 5 k-points): 29 s on 16 vCPUs (Intel Xeon).", "r²SCAN+rVV10 single point with independent-particle optics (12 atoms, 36 k-points, 142 bands, k·p interpolation between the k-points): 1.7 min on 4 vCPUs (Intel Xeon).", "r²SCAN+rVV10 single point with independent-particle optics (12 atoms, 36 k-points, 1 k-point for the optics, 27 empty bands): 40 s on 4 vCPUs (Intel Xeon).", "Together these used 17 vCPU-minutes."]}}